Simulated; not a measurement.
{"formula": "FeRu6Ga5", "space_group": "Cmmm", "property": "Mössbauer parameters", "of": {"nucleus": "99Ru"}, "method": {"name": "r²SCAN", "program": "dft", "known_error": "In our tests its isomer shifts missed 11 measured ones by 0.06 mm/s on average, of a range of 1.9."}, "notes": ["The parameters are for atoms at rest. Velocities are for the γ ray of 89.4 keV. The coupling is eQVzz, for the excited level's tabulated quadrupole moment Q of +231 mb (Stone, IAEA, INDC(NDS)-0833, 2021). A site's number counts its element's sites in the structure's order.", "The hyperfine field rests on the calculated magnetic order, leaves out its orbital and dipolar parts, which can be as large, and isn't given as a value. In our tests on two oxides, with parallel spins, it was 0.9 and 2.9 times the measured one.", "The isomer shift is against Ru metal, from the density at the nucleus by a straight line that is fitted to the measured shifts of 11 sites. Four of those are complex ions, which we calculated in salts of our own choice. We haven't compared this nucleus's calculated couplings with measured ones.", "The gradients are those of the magnetic state, whose order, uneven filling of the orbitals or slight distortion can give a site a gradient or an asymmetry that the structure's symmetry forbids.", "The remaining notes are on the crystal's structure and ground state.", "r²SCAN puts the magnetic metals Cr, Fe and Co too low in energy beside many of their compounds, so one that has been made can seem unstable, most of all where that element is among its competing phases.", "r²SCAN can give a metal moments that are too large, or that the real one lacks, and can choose the wrong order."], "structure": {"cell": {"a": 4.23, "b": 12.691, "c": 5.977}, "sites": [["Fe", "2a", 0, 0, 0], ["Ru", "4l", 0, 0.5, 0.2503], ["Ru", "8n", 0, 0.1662, 0.2499], ["Ga", "2d", 0, 0, 0.5], ["Ga", "4i", 0, 0.3355, 0], ["Ga", "4j", 0, 0.3337, 0.5]], "relaxed_in": "r²SCAN", "starting_structure": "a calculated one from the Alexandria database"}, "values": {"sites": {"Ru1": {"isomer_shift_mm_per_s": -0.48, "quadrupole_coupling_mm_per_s": -0.15, "Vzz_1e21_V_per_m2": -1.99, "asymmetry": 0.42, "Vzz_axis": "along b", "contact_hyperfine_field_T": null}, "Ru2": {"isomer_shift_mm_per_s": -0.54, "quadrupole_coupling_mm_per_s": 0.11, "Vzz_1e21_V_per_m2": 1.47, "asymmetry": 0.62, "Vzz_axis": "along its bonds to Fe and Ga", "contact_hyperfine_field_T": null}}, "mean_isomer_shift_mm_per_s": -0.52}, "ground_state": {"method": "r²SCAN", "program": "dft", "energy_above_hull_meV_per_atom": 1, "magnetic_order": "antiferromagnetic"}, "notes_on_the_results": {"notes": ["At Ru1, a coarser mesh of k-points changes the quadrupole coupling by 0.01 mm/s.", "At Ru1 the calculation gives a contact hyperfine field of size 10.2 T.", "At Ru2, a coarser mesh of k-points changes the quadrupole coupling by 0.01 mm/s.", "At Ru2 the calculation gives a contact hyperfine field of size 9.9 T.", "By Löwdin's projections, Ru1's d orbitals hold 7.51 electrons, and dxy + dx²−y² − (dxz + dyz)/2 − dz² is −0.08, with z along the axis of Vzz; Ru2's d orbitals hold 7.51 electrons, and dxy + dx²−y² − (dxz + dyz)/2 − dz² is +0.07, with z along the axis of Vzz. These counts move charge from anions to cations, so they compare only between sites with like neighbours, and to about 0.03 electron. A positive imbalance makes Vzz more positive, but uneven p orbitals, which aren't counted, often outweigh it."]}, "run_times": {"this_property": ["r²SCAN single point with electric field gradients, 2 runs (24 atoms, spin-polarised): 54 s (288 k-points) and 69 s (576 k-points) on 16 vCPUs (AMD EPYC).", "r²SCAN single point (24 atoms, 288 k-points, spin-polarised): 73 s on 16 vCPUs (AMD EPYC).", "Together these used 52 vCPU-minutes."]}}